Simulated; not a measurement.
{"series": "Exchange of hydroxide, oxide or water for Cl⁻, and a proton, to give Mo(V) with n × chloride, at a net charge of −1", "what_changes": "the number of ligands, n", "about": "These values are gathered from the members' own records, and the series may have further members that aren't given here. A pair of members is compared in the methods that have both. The methods disagree on it if two put it in opposite orders, each by more than any stated margin, and it's otherwise too close to tell if one is within that margin. Signs are counted likewise. A percentage is null where the mean size is within the margin. Agreement between methods doesn't show that they're right.", "quantities": [{"quantity": "log₁₀ K of exchange, with 12 outer waters", "methods_and_checks": ["Single points in def2-TZVPD and SMD water, with any CCSD(T) in a local approximation (DLPNO) and near its basis limit, on B3LYP-D4's structures and vibrations of the lowest forms that a learned potential proposed, at 25 °C. Any CCSD(T) has ωB97M-V's outer waters. All methods share their arrangements, which scatter by about 6 kJ/mol a solute, so small differences between members may be chance. We found too few measured constants of this sort to check it. As a rough guide, this is the check of our binding constants. Against 553 binding constants that were measured, or follow from measured constants, ωB97M-V's values with 12 outer waters were 2.5 powers of ten off on average (50% of their mean size), with a mean error of +1.8."], "members": [{"member": "n = 1", "note": "[MoO(OH)₄]⁻ + Cl⁻ + H⁺ ⇌ [MoOCl(OH)₃(H₂O)]⁻.", "ωB97M-V": 2.0, "PBE0-D3(BJ)": -0.4, "r²SCAN-D4": -0.8}, {"member": "n = 2", "note": "[MoOCl(OH)₃(H₂O)]⁻ + Cl⁻ + H⁺ ⇌ [MoOCl₂(OH)₂(H₂O)]⁻ + H₂O.", "ωB97M-V": -0.7, "PBE0-D3(BJ)": -1.5, "r²SCAN-D4": -2.6}], "agreement": {"margin": 0.5, "all methods": {"on_each_member's_sign": {"agree": 1, "disagree": 1}, "on_each_pair's_order": {"agree": 1, "disagree": 0}}, "PBE0-D3(BJ) against ωB97M-V": {"on_each_member's_sign": {"agree": 1, "disagree": 0, "too_close_to_tell": 1}, "on_each_pair's_order": {"agree": 1, "disagree": 0}, "mean_difference": -1.6, "mean_absolute_difference_as_percent_of_the_mean_size": 118.5, "mean_absolute_difference_in_changes_between_members_as_percent_of_their_mean_size": 59.3}, "r²SCAN-D4 against ωB97M-V": {"on_each_member's_sign": {"agree": 1, "disagree": 1}, "on_each_pair's_order": {"agree": 1, "disagree": 0}, "mean_difference": -2.35, "mean_absolute_difference_as_percent_of_the_mean_size": 174.1, "mean_absolute_difference_in_changes_between_members_as_percent_of_their_mean_size": 33.3}}}, {"quantity": "log₁₀ K of exchange, with no outer waters", "methods_and_checks": ["Single points in def2-TZVPD and SMD water, with any CCSD(T) in a local approximation (DLPNO) and near its basis limit, on B3LYP-D4's structures and vibrations of the lowest forms that a learned potential proposed, at 25 °C. Each species' form was chosen by ωB97M-V, allowing for outer waters, and so needn't be its lowest without them, or in another method. We found too few measured constants of this sort to check it. As a rough guide, this is the check of our binding constants. Against 553 binding constants that were measured, or follow from measured constants, ωB97M-V's values with no outer waters were 9.3 powers of ten off on average (185% of their mean size), with a mean error of +9.3."], "members": [{"member": "n = 1", "note": "[MoO(OH)₄]⁻ + Cl⁻ + H⁺ ⇌ [MoOCl(OH)₃(H₂O)]⁻.", "ωB97M-V": 6.6, "PBE0-D3(BJ)": 9.0, "r²SCAN-D4": 8.5, "LC-ωPBE-D3(BJ)": 9.3}, {"member": "n = 2", "note": "[MoOCl(OH)₃(H₂O)]⁻ + Cl⁻ + H⁺ ⇌ [MoOCl₂(OH)₂(H₂O)]⁻ + H₂O.", "ωB97M-V": 7.6, "PBE0-D3(BJ)": 10.9, "r²SCAN-D4": 9.6, "LC-ωPBE-D3(BJ)": 10.8}], "agreement": {"margin": 0.5, "all methods": {"on_each_member's_sign": {"agree": 2, "disagree": 0}, "on_each_pair's_order": {"agree": 1, "disagree": 0}}, "PBE0-D3(BJ) against ωB97M-V": {"on_each_member's_sign": {"agree": 2, "disagree": 0}, "on_each_pair's_order": {"agree": 1, "disagree": 0}, "mean_difference": 2.85, "mean_absolute_difference_as_percent_of_the_mean_size": 40.1, "mean_absolute_difference_in_changes_between_members_as_percent_of_their_mean_size": 90.0}, "r²SCAN-D4 against ωB97M-V": {"on_each_member's_sign": {"agree": 2, "disagree": 0}, "on_each_pair's_order": {"agree": 1, "disagree": 0}, "mean_difference": 1.95, "mean_absolute_difference_as_percent_of_the_mean_size": 27.5, "mean_absolute_difference_in_changes_between_members_as_percent_of_their_mean_size": 10.0}, "LC-ωPBE-D3(BJ) against ωB97M-V": {"on_each_member's_sign": {"agree": 2, "disagree": 0}, "on_each_pair's_order": {"agree": 1, "disagree": 0}, "mean_difference": 2.95, "mean_absolute_difference_as_percent_of_the_mean_size": 41.5, "mean_absolute_difference_in_changes_between_members_as_percent_of_their_mean_size": 50.0}}}, {"quantity": "the product's shortest bond from the centre to that ligand, in Å", "methods_and_checks": ["B3LYP-D4 in C-PCM water, with no outer waters. Each species' form was chosen by ωB97M-V, allowing for outer waters, and so needn't be its lowest without them, or in another method."], "members": [{"member": "n = 1", "note": "In [MoOCl(OH)₃(H₂O)]⁻.", "B3LYP-D4": 2.46}, {"member": "n = 2", "note": "In [MoOCl₂(OH)₂(H₂O)]⁻.", "B3LYP-D4": 2.451}]}]}